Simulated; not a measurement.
{"formula": "Na", "space_group": "Im-3m", "property": "sound speeds, the Debye temperature, and rough estimates of the thermal conductivity", "method": {"name": "Christoffel's equation for sound, starting from the crystal as relaxed in PBE+D3", "program": "dft", "run_in": "PBE+D3", "by_quantity": ["Debye temperature, longitudinal speed of sound, transverse speed of sound: PBE+D3, from the elastic constants"], "in_general": "The elastic constants, from strained cells in the ground state's own method, give the speeds and the Debye temperature. Cahill's model gives the conductivity of a glass, and Slack's formula a rough one for the crystal, with no scattering calculated and the anharmonicity guessed from Poisson's ratio. In our test on 51 measured crystals, with r²SCAN's elastic constants, Slack's was typically off by a factor of 2.6, either way. The ground state's own program gives the stresses. Our own scripts fit the elastic constants to them, and apply the published formulas."}, "values": {"longitudinal_sound_speed_of_a_polycrystal_in_km/s": 3.45, "shear_sound_speed_of_a_polycrystal_in_km/s": 1.72, "Debye_mean_of_the_sound_speeds_in_km/s": 1.79, "highest_sound_speed_in_any_direction_in_km/s": 4.06, "lowest_sound_speed_in_any_direction_in_km/s": 0.91, "acoustic_impedance_of_a_polycrystal_in_MRayl": 3.9, "Debye_temperature_from_the_elastic_constants_in_K": 165, "least_lattice_thermal_conductivity_at_300_K_by_Cahill's_model_in_W/(m_K)": 0.35, "lattice_thermal_conductivity_at_300_K_by_Slack's_formula_in_W/(m_K)": null}, "structure": {"cell": {"a": 4.081}, "sites": [["Na", "2a", 0, 0, 0]], "relaxed_in": "PBE+D3", "starting_structure": "a measured one from the Crystallography Open Database"}, "notes_on_the_results": {"notes": ["Sound, from the elastic constants by the DFT code's PBE+D3: in a polycrystal 3.45 km/s lengthwise and 1.72 in shear, from a bulk modulus of 9.0 GPa, a shear modulus of 3.3 GPa and a density of 1.12 g/cm³. Its acoustic impedance is 3.9 MRayl.", "The three waves' speeds in km/s are 3.02, 2.52 and 2.52 along a. Over all directions they range from 0.91 to 4.06.", "Debye temperature: 165 K, from a mean speed of 1.79 km/s, which is over the single crystal's directions and weights the slowest waves most.", "Cahill's model gives 0.35 W/(m K) at 300 K for the conductivity that its lattice would have as a glass, which is roughly the least that it could have.", "In PBE+D3 it is a metal, whose electrons carry and scatter heat, so Slack's estimate is left out."]}, "run_times": {"this_calculation": ["PBE+D3 relaxation in a fixed cell for the elastic constants, 2 runs (1 atom, 23×23×23 k-mesh, 1 step): 5 to 17 s each on 4 vCPUs."]}}